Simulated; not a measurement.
{"formula": "ScAl3C3", "space_group": "P6_3/mmc", "property": "point defect", "of": {"defect": "B on C's site", "site": ["C", "4f", "1/3", "2/3", 0.0869]}, "method": {"name": "HSE06 supercell at one k-point, with the atoms held where r²SCAN left them after a search in PBEsol, and corrected for its size", "program": "VASP 6.6.1, with our DFT code for the band gap and the permittivities, and pydefect 0.10.1 for the correction", "known_error": "Only two deep acceptors' levels were checked, which were 0.06 and 0.13 eV deeper than measured."}, "notes": ["Only the nearest neighbours are listed, so longer bonds may be left out.", "A shallow level's depth isn't the hybrid's own, since the model takes its mass and permittivity from the study in r²SCAN.", "The remaining notes are on the crystal's structure and ground state.", "In an intermetallic compound, boride, carbide or silicide of a transition metal, the gap in r²SCAN can be too wide as well as too narrow."], "values": {"host_band_gap_eV": 0.74, "stable_charges": [0, -1], "transition_levels": [{"charges": "0/-1", "above_valence_band_eV": 0.0, "below_conduction_band_eV": 0.74, "kind": "shallow acceptor"}]}, "structure": {"cell": {"a": 3.346, "c": 16.722}, "sites": [["Sc", "2a", 0, 0, 0], ["Al", "2c", "1/3", "2/3", 0.25], ["Al", "4f", "1/3", "2/3", 0.6295], ["C", "2d", "1/3", "2/3", 0.75], ["C", "4f", "1/3", "2/3", 0.0869]], "relaxed_in": "r²SCAN", "starting_structure": "a measured one from the Crystallography Open Database"}, "ground_state": {"method": "r²SCAN", "program": "our DFT code", "energy_above_hull_meV_per_atom": 0, "magnetic_order": "none"}, "notes_on_the_results": {"notes": ["Charges from +3 to −1 were calculated, in a supercell of 126 atoms whose images lie 10.0 Å apart. There, at one mean-value k-point, away from Γ, VASP relaxed 16 defect structures with PBEsol, and then, with r²SCAN, the best at each charge that the defect held. A relaxation stops, often at its first step in the second functional, once it is predicted to gain under 4 meV more in the first or 8 meV in the second, and that gain is counted. One that runs out of steps may have up to 50 meV left. The size correction (after Kumagai and Oba) uses a static permittivity of 22 to over 200 by axis. Of two sites it is on the one that is lowest at a charge of −1, by 1.06 eV in PBEsol. Its other charges were started only there, and on another site its levels may differ.", "VASP then ran HSE06 on three of the defect's structures and on the perfect cell, with the atoms held. Those are the states that were stable in r²SCAN or might become so, and the hybrid hasn't tested any other charge. The valence-band top is the perfect cell's highest level, moved by r²SCAN's step from its k-point to the true top, and the gap of 0.7 eV is HSE06's by our DFT code.", "As the Fermi level rises through the gap, the defect's charge goes from 0 to −1. (0/−1) is shallow: no deeper state of its hole was found, and a hydrogen-like model with a calculated band mass of 0.34 free-electron masses binds it by under 0.01 eV. No positive state was found to be stable in the gap (though the crossing (+1/−1) lies only 0.18 eV inside the valence band).", "Counting from the valence-band top, the study from r²SCAN's energies, in the same gap, has (0/−1) at 0.04 eV.", "At a charge of −1, it has 4 Al at 2.15 to 2.40 Å and 3 Sc at 2.43 Å, where C had 3 Al at 2.06 Å and 3 Sc at 2.42 Å."]}, "run_times": {"this_property": ["Our DFT code, r²SCAN single point (14 atoms, 98 k-points): 6 s on 4 vCPUs (AMD EPYC).", "Our DFT code, HSE06 single point (14 atoms, 128 k-points): 22 s on 16 vCPUs (AMD EPYC).", "Our DFT code, r²SCAN single point with band energies (14 atoms, 162 k-points, bands at 4 k-points): 6 s on 4 vCPUs (AMD EPYC).", "Our DFT code, r²SCAN DFPT Γ-point phonons, permittivity and Born charges with their ground state (14 atoms, 128 k-points, 363-point k-mesh for the density and further k-points of its own for the field's response): 25 s on 16 vCPUs (AMD EPYC).", "Our DFT code, r²SCAN DFPT Γ-point phonons with their ground state (14 atoms, 507 k-points): 32 s on 16 vCPUs (AMD EPYC).", "pydefect, finite-size charge corrections, 25 runs: 3 to 7 s each on 4 vCPUs, summing to 2.1 min.", "Its runs, timed or not, include those on the perfect crystal, and the semilocal search for the defect's structures."]}}